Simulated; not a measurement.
{"formula": "Y2NiSn2", "space_group": "C2/m", "property": "electric field gradients and quadrupole couplings", "method": {"name": "r²SCAN", "program": "our DFT code", "known_error": "In our tests on 74 crystals, none a known magnet or with a U, 83 quadrupole couplings lay typically 10% from the measured ones, but small ones can be far off, and in four salts with nearly degenerate d orbitals Fe's Mössbauer splittings were mostly 1.6 to 3 times too large."}, "notes": ["The gradients are for atoms at rest. Vzz is the tensor's principal value of largest size. A coupling is the size of eQVzz/h, for the isotope's tabulated quadrupole moment Q (Stone, IAEA, INDC(NDS)-0833, 2021). A site's number counts its element's sites in the structure's order.", "Spin–orbit coupling is left out, which can move the gradients at and beside Sn. In our tests it moved some heavy elements' by next to nothing, and Bi's in Bi₂Se₃ by over half.", "The gradient at Ni is less sure than the known error says. In our repeats of gradients over 0.3 × 10²¹ V/m² that passed our other checks, our DFT code's and VASP's sizes differed by over a quarter at 17 of 48 sites of Ni and 12 of 44 of Ir, against 4% of all others.", "The gradients are those of the magnetic state, whose order, uneven filling of the orbitals or slight distortion can give a site a gradient or an asymmetry that the structure's symmetry forbids. Where it makes a site's atoms differ, the largest is given. An NQR line leaves out the hyperfine field of that order, which would split it."], "caution": "Some of these results are doubtful; see the notes after them.", "structure": {"cell": {"a": 10.884, "b": 4.447, "c": 10.801, "beta": 117.31}, "sites": [["Y", "4i", 0.0021, 0, 0.3324], ["Y", "4i", 0.1855, 0, 0.1116], ["Ni", "4i", 0.2782, 0, 0.6588], ["Sn", "4i", 0.3396, 0, 0.4397], ["Sn", "4i", 0.4804, 0, 0.1258]], "relaxed_in": "r²SCAN", "starting_structure": "a calculated one from the Alexandria database"}, "values": {"sites": {"Y1": {"Vzz_1e21_V_per_m2": -2.38, "asymmetry": 0.84}, "Y2": {"Vzz_1e21_V_per_m2": 2.02, "asymmetry": 0.4}, "Ni": {"Vzz_1e21_V_per_m2": -2.09, "asymmetry": 0.64, "Vzz_axis": "along b", "isotope": "61Ni", "quadrupole_coupling_size_MHz": 8.19, "highest_NQR_line_MHz": 4.37}, "Sn1": {"Vzz_1e21_V_per_m2": 17.8, "asymmetry": 0.24}, "Sn2": {"Vzz_1e21_V_per_m2": 15.8, "asymmetry": 0.12}}}, "ground_state": {"method": "r²SCAN", "program": "our DFT code", "energy_above_hull_meV_per_atom": 19, "magnetic_order": "ferromagnetic", "kind_of_order_is_decided_in_this_method": false}, "notes_on_the_results": {"notes": ["By Löwdin's projections, Ni's d orbitals hold 8.92 electrons, and dxy + dx²−y² − (dxz + dyz)/2 − dz² is −0.03, with z along the axis of Vzz. These counts move charge from anions to cations, so they compare only between sites with like neighbours, and to about 0.03 electron. A positive imbalance makes Vzz more positive, but uneven p orbitals, which aren't counted, often outweigh it.", "At Y1, Y2, Sn1 and Sn2, a coarser mesh of k-points may change the gradient by up to a quarter, or by 0.04 × 10²¹ V/m² where it is small.", "Where the asymmetry is near 1, Vzz's sign and axis say little.", "The remaining notes are on the crystal's structure and ground state.", "The magnetic order is undecided, since the lowest states are too close to rank with confidence. DFT often gives a metal weak moments that the real one lacks, so this one's may not be real."]}, "run_times": {"this_property": ["Our DFT code, r²SCAN single point with electric field gradients, 2 runs (10 atoms, spin-polarised): 2.0 min (960 k-points) and 4.1 min (1,920 k-points) on 16 vCPUs (AMD EPYC).", "Our DFT code, r²SCAN single point (10 atoms, 512 k-points, spin-polarised): 95 s on 16 vCPUs (AMD EPYC).", "Together these used 2.0 vCPU-hours."]}}